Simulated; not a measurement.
{"formula": "K2ZnSiTe4", "space_group": "I-42m", "property": "refractive index and optical absorption", "method": {"name": "r²SCAN+rVV10 by independent particles, moved to HSE06's gap, without excitons, local fields, phonons or spin–orbit coupling", "program": "dft", "known_error": "In our tests on 54 crystals with direct gaps over 1.2 eV, it missed the refractive index measured below the gap by 3% on average, while Abbe numbers were about a quarter too high, and absorption near the edge was often only half the measured."}, "notes": ["If p, d or f levels of Te form a band edge, spin–orbit coupling mixes them, which can brighten a weak or forbidden transition, though not one that parity forbids, and can shrink the spread between polarisations.", "The onsets share the error of HSE06's gap. In our tests on 150 semiconductors to which it gave 1 to 4 eV, HSE06 missed the measured gap by 0.3 eV on average, and was up to about 1 eV too narrow in ionic ones.", "Coordinates of k are in the reciprocal axes of the conventional cell.", "The remaining notes are on the crystal's structure and ground state.", "Without spin–orbit coupling, a narrow gap in r²SCAN+rVV10 of a compound of Sb, Te, Hg or Tl can be too wide as well as too narrow.", "With spin–orbit coupling a gap in r²SCAN+rVV10 is usually too narrow, so it needn't be nearer the real one than the gap without."], "caution": "Some of these results are doubtful; see the notes after them.", "values": {"refractive_index_at_long_wavelengths": 2.57, "electronic_permittivity": 6.58, "refractive_index_at_589_nm": 2.86, "refractive_index_at_589_nm_by_polarisation": {"across c": 2.73, "along c": 3.09}, "birefringence_at_long_wavelengths": 0.285, "birefringence_at_589_nm": 0.355, "abbe_number": null, "onset_of_direct_absorption_at_1_per_μm_eV": 2.39, "onset_above_band_gap_eV": 0.78, "onset_of_direct_absorption_at_10_per_μm_eV": 2.78, "direct_absorption_at_589_nm_per_μm": 0.039, "efficiency_of_an_ideal_solar_cell_0.5_μm_thick_by_direct_absorption_percent": 10.4}, "structure": {"cell": {"a": 8.49, "c": 6.897}, "sites": [["K", "4c", 0, 0.5, 0], ["Zn", "2a", 0, 0, 0], ["Si", "2b", 0, 0, 0.5], ["Te", "8i", 0.1634, 0.1634, 0.2659]], "relaxed_in": "r²SCAN+rVV10", "starting_structure": "a calculated one, made by putting other elements into a structure from the Materials Project or the Crystallography Open Database and relaxing it with the learned potential PET-OMat"}, "ground_state": {"method": "r²SCAN+rVV10", "program": "dft", "energy_above_hull_meV_per_atom": 0, "magnetic_order": "none"}, "notes_on_the_results": {"notes": ["Every transition is moved up by 0.44 eV, which makes the least direct gap 1.77 eV, as in HSE06. The band gap in HSE06 is 1.60 eV, and without phonons nothing is absorbed between the two.", "The transition across r²SCAN+rVV10's least direct gap, at the zone-boundary point k = (1, 0, 0), is forbidden or nearly so: its Kane energy 2|p|²/m is under 0.01 eV. The first transition at that point whose mean Kane energy is 1 eV or more lies 2.31 eV higher.", "Direct absorption that is under 1 per μm, but can still matter in a thick piece, begins at the least direct gap of 1.77 eV.", "Some polarisation reaches 1 per μm at 2.30 eV, and at 2.58 eV all of them do, a spread of 0.28 eV. By axis, it is first reached at 2.30 eV across c and 2.58 eV along c.", "Up to 9 eV, the mean ε₂, smoothed by 0.1 eV, has peaks of 6.3 at 3.6 eV, 9.3 at 4.4 eV and 12 at 5.4 eV.", "Light of 589 nm lies above the direct gap, so the index there is the real part of a complex one, which we haven't tested and which can change fast with the wavelength. The mean index rises by 0.3684 from 656 to 486 nm, for an Abbe number of 5.0, which doesn't count, since the crystal absorbs at or near those wavelengths.", "Sunlight (AM1.5G) offers 25.3 mA/cm² above the band gap of 1.60 eV, of which a film 500 nm thick on a mirror, with no reflection at its front, absorbs 8.8 by direct transitions. With only the radiative loss of a perfect absorber with that gap, a film's efficiency would be 10.4%.", "Spin–orbit coupling, which is left out, narrows the band gap by 0.17 eV, but hardly changes the least direct one."]}, "run_times": {"this_property": ["HSE06 single point (8 atoms, 4×4×4 k-mesh): 12 s on 16 vCPUs (AMD EPYC).", "HSE06 single point with band energies (8 atoms, 4×4×4 k-mesh, bands at 1 k-point): 12 s on 16 vCPUs (AMD EPYC).", "r²SCAN+rVV10 single point with independent-particle optics (8 atoms, 4×4×4 k-mesh, 93 bands, k·p interpolation between the k-points): 28 s on 4 vCPUs (AMD EPYC).", "r²SCAN+rVV10 single point with independent-particle optics (8 atoms, 4×4×4 k-mesh, 1 k-point for the optics, 14 empty bands): 16 s on 4 vCPUs (AMD EPYC).", "Together these used 9.3 vCPU-minutes."]}}